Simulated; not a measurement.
{"formula": "Hg2In2PaI6", "space_group": "C2/m", "property": "magnetic ordering temperature, exchange couplings and magnons", "method": {"name": "r²SCAN+rVV10 fit to collinear orders' energies, with a classical Monte Carlo", "program": "The DFT code and UppASD 6.0.2", "known_error": "Our tests had too few crystals with such spins to give its error."}, "notes": ["These values belong to the calculated collinear order, which may well not be the real one, and another order would have others.", "The couplings are from the energies of collinear orders, with the relaxed crystal held. 10 runs were made, in cells of up to 22 atoms. The k-meshes have 12 points.", "The Curie–Weiss temperature is much rougher than an ordering temperature, and can have the wrong sign where couplings compete.", "With the same couplings, quantum spins S would have mean-field and Curie–Weiss temperatures (S + 1)/S times as large as these classical ones.", "The remaining notes are on the crystal's structure and ground state.", "Few compounds of Pa have been made, so a missing competing phase is likelier than usual.", "A partly filled 5f shell has several states in r²SCAN, and a calculation can end in one that is up to 0.1 eV per atom above the lowest, with another gap and another ranking of the magnetic orders.", "r²SCAN puts the filled 5f levels of protactinium too high and the empty ones too low, so the real gap may be much wider than r²SCAN's, as it was by 1.5 to 2 eV in our tests of three dioxides.", "With spin–orbit coupling a gap in r²SCAN+rVV10 is usually too narrow, so it needn't be nearer the real one than the gap without.", "r²SCAN+rVV10 can choose the wrong magnetic order, or give one to a crystal that really has none."], "caution": "Some of these results are doubtful; see the notes after them.", "values": {"neel_temperature_K": null}, "structure": {"cell": {"a": 7.605, "b": 16.209, "c": 8.729, "beta": 119.54}, "sites": [["Hg", "4g", 0, 0.1794, 0], ["In", "4h", 0, 0.3281, 0.5], ["Pa", "2c", 0, 0, 0.5], ["I", "4i", 0.2216, 0, 0.2889], ["I", "8j", 0.2737, 0.1337, 0.7404]], "relaxed_in": "r²SCAN+rVV10", "starting_structure": "a calculated one from the Alexandria database"}, "ground_state": {"method": "r²SCAN+rVV10", "program": "dft", "energy_above_hull_meV_per_atom": 97, "magnetic_order": "antiferromagnetic", "kind_of_order_is_decided_in_this_method": false}, "notes_on_the_results": {"notes": ["The fit is too poor for any of the figures below to be given as a value. Such a misfit comes from couplings of more than two spins, from orbitals that are filled differently in different orders, or from longer couplings than could be fitted.", "They are fitted to E = −Σ J e·e over pairs of unit vectors, so a positive J favours parallel spins. There are 4 couplings, out to 9.0 Å, which take in those of longer bonds. Of the couplings, 3 are too small to tell from none, and taken as none. The fit misses the energies by 0.09 meV per spin, where those energies span 0.45 meV per spin. The spins are Pa 1.0 μB, by the orders' net moments. Spin–orbit coupling is left out, and the functional describes the f moments of Pa badly, so what follows may be far from the truth.", "The chief couplings in meV, each with the first atom's number of such neighbours and how their spins lie: Pa–Pa −0.07 (4 at 8.95 Å, opposed).", "All of one atom's couplings add up to: Pa +0.29 meV. In such a sum each counts as positive where it favours this order. In the model, parallel spins lie 0.29 meV per spin above this order, with the structure held.", "In the model this order is stable against every small turn, so no spiral, canting or other order lies lower.", "In a classical Monte Carlo (UppASD) it orders at 0.46 K, against 1.1 K in mean field. In one direction its order has next to no stiffness, since its layers or chains are hardly coupled or since couplings cancel, and a lone layer or chain of such spins never quite orders. So the Monte Carlo's figure is only an estimate: the temperature at which the order spreads across the finite sample that was simulated, or across one of its layers. Whether and where the real crystal orders would depend on its anisotropy and on quantum fluctuations, which are left out. The Curie–Weiss temperature is −1.1 K for these classical spins.", "Magnons, by UppASD's linear spin-wave theory without anisotropy: their band is 0.58 meV wide, and long waves travel at 0.71 km/s in the fastest direction. The long waves' speed in the slowest direction couldn't be settled. But the long waves depend too much on distant couplings for that to be given as a value.", "The remaining notes are on the crystal's structure and ground state.", "The crystal's relaxation moved far from the starting structure.", "The crystal's strongest bonds, judged by their lengths, formed layers before its relaxation, and now form a three-dimensional network.", "The ground state's moments on protactinium are the spins alone, without the orbital moments that spin–orbit coupling brings. The real moments on protactinium, and their order, may be quite different, or they may vanish.", "The magnetic order is undecided, since the lowest states are too close to rank with confidence. The spins lie 7.6 Å or more apart and hardly couple, so they would be paramagnetic at all but the lowest temperatures.", "The ground state's band edges weren't searched for again with spin–orbit coupling, so its gap with that may be too wide."]}, "run_times": {"this_property": ["r²SCAN+rVV10 single point, 10 runs (22 atoms, 12 k-points, spin-polarised): 18 to 38 s each on 16 vCPUs (Intel Xeon), summing to 4.3 min.", "UppASD, classical Heisenberg Monte Carlo temperature scan with the model's ground state and spin waves (2 spins and 4 couplings per cell, supercells of some thousands of spins): 42 s on 16 vCPUs (AMD EPYC).", "Together these used 81 vCPU-minutes."]}}